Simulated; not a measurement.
{"formula": "U3Ni3Sb4", "space_group": "I-43d", "property": "a calculation that gave no result", "of": {"calculation": "the phonons' Boltzmann equation", "settings": {"functional": "r2SCAN", "temperature": 300, "grain": 100}}, "method": {"name": "the phonons' Boltzmann equation, for the crystal as relaxed in r²SCAN", "program": "dft"}, "notes": ["The remaining notes are on the crystal's structure and ground state.", "A partly filled 5f shell has several states in r²SCAN, and a calculation can end in one that is up to 0.1 eV per atom above the lowest, with another gap and another ranking of the magnetic orders.", "The ground state's moments on uranium are the spins alone, without the orbital moments that spin–orbit coupling brings. The real moments on uranium, and their order, may be quite different, or they may vanish.", "The ground state's band edges weren't searched for again with spin–orbit coupling, so its gap with that may be too wide. The ground state's two gaps alone don't show whether spin–orbit coupling has inverted the bands.", "r²SCAN can choose the wrong magnetic order, or give one to a crystal that really has none."], "caution": "The crystal's structure or ground state is in some doubt; see the notes after the results.", "structure": {"cell": {"a": 9.433}, "sites": [["U", "12a", 0.375, 0, 0.25], ["Ni", "12b", 0.875, 0, 0.25], ["Sb", "16c", 0.0809, 0.0809, 0.0809]], "relaxed_in": "r²SCAN", "starting_structure": "a calculated one from the Materials Project"}, "ground_state": {"method": "r²SCAN", "program": "dft", "energy_above_hull_meV_per_atom": 0, "magnetic_order": "ferromagnetic", "kind_of_order_is_decided_in_this_method": false}, "notes_on_the_results": {"notes": ["The conductivity isn't settled, since the calculation of too many of the first displaced supercells failed.", "The remaining notes are on the crystal's structure and ground state.", "The magnetic order is undecided, since the lowest states are too close to rank with confidence.", "A distortion to a lower symmetry strains the crystal by up to 0.4% and shifts atoms by up to 0.02 Å, which is averaged out in the structure that is given.", "Without spin–orbit coupling, a narrow gap in r²SCAN of a compound of Sb, Te, Hg or Tl can be too wide as well as too narrow."]}, "run_times": {"this_calculation": ["Drawing of randomly displaced supercells: 2 s on 4 vCPUs (AMD EPYC).", "r²SCAN single point, with its SCF unconverged, 8 runs (spin-polarised): from 97 min (120 atoms, 12 k-points) to 11 h (200 atoms, 2×2×2 k-mesh) on 32 vCPUs, summing to 32 h.", "r²SCAN single point, out of memory, 4 runs (spin-polarised): from 2 s (200 atoms, 2×2×2 k-mesh) to 3 s (120 atoms, 12 k-points) on 32 vCPUs, summing to 10 s.", "Together these used 1030 vCPU-hours."]}}